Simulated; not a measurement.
{"formula": "BaAl(BO3)F2", "space_group": "P-62c", "property": "effective masses", "method": {"name": "r²SCAN without spin–orbit coupling or phonons, as the bare bands' conductivity masses, averaged over each edge's carriers at 300 K", "program": "The DFT code and BoltzTraP2 26.3.1", "known_error": "We have no test on bands as narrow as its holes', whose masses depend strongly on the functional, and whose real carriers often hop as small polarons, while in our tests the electrons' masses of 12 semiconductors were 8% off HSE06's."}, "notes": ["A carrier's mass is the harmonic mean over directions.", "The distance to the next band is the least at one k-point, among the states within 0.1 eV of the edge.", "The remaining notes are on the crystal's structure and ground state.", "The gap in r²SCAN is typically 20 to 30% too narrow, by our tests."], "structure": {"cell": {"a": 4.887, "c": 9.372}, "sites": [["Ba", "2a", 0, 0, 0], ["Al", "2c", "1/3", "2/3", 0.25], ["B", "2d", "2/3", "1/3", 0.25], ["O", "6h", 0.3829, 0.0555, 0.25], ["F", "4f", "1/3", "2/3", 0.0538]], "relaxed_in": "r²SCAN", "starting_structure": "a calculated one from the Materials Project"}, "values": {"electron_mass_mₑ": 0.47, "electron_masses_by_direction_mₑ": {"in the ab plane": 0.47, "along c": 0.47}, "electron_density_of_states_mass_mₑ": 0.46, "effective_density_of_conduction_states_at_300_K_per_cm3": 7.9e+18, "conduction_bottom_at": "Γ", "distance_to_the_next_conduction_band_eV": 1.07, "hole_mass_mₑ": 5.4, "hole_masses_by_direction_mₑ": {"in the ab plane": 3.9, "along c": 28}, "hole_density_of_states_mass_mₑ": 18, "effective_density_of_valence_states_at_300_K_per_cm3": 2e+21, "valence_top_at": "H", "distance_to_the_next_valence_band_eV": 0.0}, "ground_state": {"method": "r²SCAN", "program": "dft", "energy_above_hull_meV_per_atom": 0, "magnetic_order": "none"}, "notes_on_the_results": {"notes": ["Two bands meet at the valence top."]}, "run_times": {"this_property": ["r²SCAN single point with band energies, 3 runs (16 atoms, 75 k-points): from 7 s (bands at 1 k-point) to 24 s (bands at 36 k-points) on 4 vCPUs (Intel Xeon), summing to 43 s.", "r²SCAN single point with band energies, 3 runs (16 atoms, 75 k-points): from 11 s (bands at 159 k-points) to 27 s (bands at 320 k-points) on 16 vCPUs (AMD EPYC), summing to 53 s.", "BoltzTraP2, band interpolation and Boltzmann transport (16 atoms, 7 bands, 178 irreducible k-points): 8 s on 4 vCPUs (AMD EPYC).", "Together these used 18 vCPU-minutes."]}}